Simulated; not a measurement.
{"material": "amorphous Ge₄₉Te₅₁", "family": "selector and phase-change alloys", "design": {"base": "Ge", "second": "Te", "second_percent": 51, "third": null, "third_percent": 0, "fourth": null, "fourth_percent": 0}, "nominal_atomic_percent": {"Ge": 49.0, "Te": 51.0}, "method": "One cell of this glass, which learned potentials quenched from the melt and DFT then relaxed. One cell's values scatter about the glass's. The melts were cooled under a load, which was chosen to bring six trial glasses near their measured densities. So fast a quench leaves more disorder than a real glass has, and the composition may really crystallise or unmix. VASP then calculated the cells in r²SCAN+rVV10 at one k-point, without spin. A cell counts as relaxed if no force is over 0.15 eV/Å. A learned potential proposes how the ions follow a strain or a field, and directions in which it slides are pinned. That can leave one cell's modulus a fifth too high. The moduli are Voigt's averages, an upper bound. Neighbours are counted within 0.4 Å of the sum of their covalent radii but not across four-membered rings, and their means are over the atoms. The mean bond length averages each kind of bond's median. The formation energy is from the elements' crystals and molecules, whose runs had their own cutoff and k-meshes, with no correction. The electrons' responses are plain r²SCAN's. The spectrum is of independent electrons on a finer mesh, with the empty bands raised by HSE06's shift. Tauc's line is fitted where α is 100,000 to 400,000 per cm. The index is at 1550 nm, from that spectrum alone. The index leaves out the defects' absorption, below the Tauc gap or under 0.25 eV in r²SCAN. A nearly gapless cell's index can be a fifth from the others'.", "check_against_measurements": {"summary": "Against measurements on chalcogenide films and glasses, this method's mean error, and its root-mean-square error in a change, were: density 3% low and 4% (32 cases, and 1 with no value); Young's modulus 14% low and 20% (32 cases); index 7% high and 11% (18 cases); dielectric constant κ 4% high and 24% (8 cases, and 2 with no value); Tauc gap 22% low and 29% (27 cases). Over amorphous materials of all sorts, they were 1% high and 2% for 50 bond lengths, and 1% high and 13% for 53 coordination numbers. Between like materials the Tauc gap did no better than predicting no change. There were too few cases to judge dielectric constant κ. No formation energy or thermal conductivity was compared.", "properties": {"density": {"bar": "met", "least_change_taken_as_resolved": "10%"}, "Young's modulus": {"bar": "missed, with an error in a change of 20%, against a bar of 13% and 44% for predicting no change", "least_change_taken_as_resolved": "22%"}, "refractive index": {"bar": "missed, with an error in a change of 11%, against a bar of 3.5% and 22% for predicting no change", "least_change_taken_as_resolved": "13%"}, "mean bond length": {"bar": "missed, with an error in a change of 2.7% among films, against a bar of 2% and 22% for predicting no change", "least_change_taken_as_resolved": "4%"}, "mean coordination number": {"bar": "missed, with an error in a change of 13% (15% among films), against a bar of 10% and 69% for predicting no change", "least_change_taken_as_resolved": "17%"}}, "failed": {"Tauc gap, between like materials": "an error in a change of 29%, against a bar of 9% and 24% for predicting no change"}}, "atoms_in_the_cell": {"Ge": 49, "Te": 51}, "density_g_per_cm3": 5.479, "youngs_modulus_gpa": 26.158, "mean_coordination": 2.96, "mean_bond_length_angstrom": 2.721, "formation_energy_ev_per_atom": 0.071, "static_dielectric_constant": 29.987, "refractive_index": 4.801, "tauc_gap_ev": 0.473, "bulk_modulus_gpa": 19.461, "shear_modulus_gpa": 10.25, "electronic_dielectric_constant": 18.209, "hse06_gap_between_levels_at_gamma_ev": 0.594, "failures": [], "structure_from_the_learned_potential": {"cubic_cell_side_angstrom": 14.371, "positions_angstrom": {"Ge": [[11.778, 12.67, 3.377], [9.077, 10.779, 12.576], [12.458, 3.136, 7.859], [10.838, 10.447, 6.493], [11.589, 4.825, 11.714], [12.73, 12.08, 12.385], [3.087, 4.521, 1.699], [0.189, 1.954, 7.173], [7.171, 8.694, 5.742], [13.861, 0.098, 12.443], [9.254, 7.554, 14.15], [10.272, 2.761, 6.726], [4.935, 8.896, 8.539], [6.155, 2.979, 7.484], [8.026, 5.955, 12.686], [4.193, 12.802, 3.469], [4.068, 4.804, 12.703], [9.365, 0.693, 5.807], [0.47, 8.689, 4.842], [11.076, 6.257, 5.458], [0.832, 1.9, 10.803], [2.426, 8.786, 8.238], [6.0, 7.09, 1.761], [13.877, 3.678, 0.974], [13.531, 12.564, 1.547], [2.387, 6.031, 8.622], [10.4, 0.346, 3.569], [0.117, 11.415, 7.724], [1.912, 1.168, 1.535], [7.541, 6.274, 10.21], [8.324, 0.829, 9.825], [10.824, 8.796, 12.649], [6.168, 13.538, 6.249], [14.13, 0.746, 4.935], [0.842, 6.46, 13.165], [10.44, 4.014, 1.08], [3.113, 0.112, 11.373], [6.468, 2.285, 11.089], [5.705, 13.231, 13.579], [12.812, 3.002, 10.36], [10.036, 0.301, 13.883], [6.783, 9.482, 3.327], [2.57, 10.939, 12.853], [11.792, 13.987, 8.734], [3.969, 2.113, 4.581], [13.479, 8.791, 10.177], [4.003, 6.84, 5.153], [3.811, 7.993, 0.773], [11.899, 8.891, 2.017]], "Te": [[2.184, 3.15, 8.47], [4.79, 1.5, 13.005], [0.326, 14.31, 8.859], [8.7, 1.128, 1.785], [1.091, 13.566, 3.187], [9.553, 8.04, 6.813], [5.819, 6.754, 7.121], [12.74, 5.668, 7.392], [9.188, 6.278, 2.037], [11.627, 11.564, 10.0], [9.393, 3.697, 12.843], [7.004, 1.667, 5.189], [4.587, 0.872, 2.231], [12.377, 5.686, 14.101], [1.803, 13.497, 13.595], [12.782, 6.845, 3.579], [12.728, 13.001, 5.813], [12.919, 1.156, 0.366], [11.181, 1.001, 11.005], [9.034, 13.334, 7.676], [0.226, 6.238, 10.301], [14.279, 10.079, 2.345], [6.889, 12.303, 3.812], [9.333, 4.425, 4.906], [12.233, 2.222, 3.875], [5.308, 4.635, 10.263], [10.371, 10.456, 3.764], [10.889, 12.067, 14.356], [8.499, 10.13, 9.99], [13.43, 9.395, 12.964], [5.513, 0.785, 9.011], [1.634, 6.815, 1.781], [7.503, 9.519, 14.332], [1.565, 3.164, 3.518], [13.154, 9.102, 6.984], [3.823, 10.601, 0.872], [6.388, 10.677, 7.312], [5.178, 5.137, 3.547], [4.162, 9.132, 3.9], [4.6, 12.048, 11.377], [1.602, 6.144, 5.959], [1.356, 10.409, 10.028], [3.459, 14.089, 5.862], [8.051, 13.418, 12.247], [6.221, 4.959, 0.012], [10.732, 7.104, 10.59], [3.407, 7.455, 12.51], [2.248, 10.633, 6.262], [8.647, 3.408, 8.675], [1.336, 3.748, 13.374], [6.253, 8.646, 10.872]]}}, "structure_relaxed_by_dft": {"cubic_cell_side_angstrom": 14.503, "positions_angstrom": {"Ge": [[11.935, 12.832, 3.44], [9.352, 10.78, 12.576], [12.488, 3.263, 8.011], [10.873, 10.594, 6.54], [11.86, 5.064, 11.706], [12.759, 12.281, 12.703], [2.877, 4.596, 1.298], [0.064, 1.993, 7.281], [7.233, 8.855, 5.792], [14.087, 0.064, 12.629], [9.021, 7.829, 14.26], [10.325, 2.838, 6.762], [4.89, 8.951, 8.55], [6.107, 2.968, 7.682], [8.097, 6.068, 12.742], [4.103, 12.78, 3.667], [4.108, 4.692, 13.099], [9.434, 0.723, 5.831], [0.478, 8.776, 4.913], [11.123, 6.319, 5.483], [1.046, 2.053, 10.76], [2.361, 8.825, 8.174], [6.064, 7.008, 1.806], [13.742, 3.514, 1.296], [13.73, 12.756, 1.637], [2.485, 6.058, 8.63], [10.437, 0.337, 3.558], [0.092, 11.575, 7.749], [1.988, 1.138, 1.505], [7.409, 6.205, 10.274], [8.448, 0.777, 9.885], [11.11, 8.479, 12.977], [6.327, 13.659, 6.321], [14.115, 0.839, 5.045], [0.913, 6.586, 13.218], [10.896, 4.566, 0.967], [3.182, 0.011, 11.601], [6.594, 2.228, 11.27], [5.929, 13.061, 13.547], [13.073, 3.114, 10.501], [10.267, 0.221, 14.068], [6.848, 9.561, 3.326], [2.588, 10.896, 12.933], [11.943, 14.16, 8.986], [4.067, 1.879, 4.736], [13.614, 8.945, 10.22], [4.093, 6.764, 5.093], [3.892, 8.019, 0.766], [12.141, 9.053, 2.079]], "Te": [[2.229, 3.122, 8.321], [5.03, 1.258, 13.228], [0.312, 0.03, 9.052], [8.827, 1.141, 1.711], [1.078, 13.886, 3.391], [9.629, 8.138, 6.865], [5.895, 6.829, 7.099], [12.774, 5.785, 7.473], [9.341, 6.571, 2.008], [11.622, 11.808, 10.343], [9.688, 3.951, 12.969], [6.978, 1.757, 5.317], [4.609, 0.685, 2.366], [12.523, 6.321, 14.037], [1.859, 13.453, 13.77], [12.91, 6.938, 3.672], [12.77, 13.232, 5.902], [13.041, 1.003, 0.461], [11.334, 1.206, 11.114], [9.106, 13.471, 7.682], [0.354, 6.406, 10.298], [14.478, 10.276, 2.622], [6.858, 12.34, 3.856], [9.316, 4.513, 4.93], [12.229, 2.315, 3.937], [5.23, 4.533, 10.542], [10.495, 10.61, 3.8], [10.958, 12.137, 0.221], [8.589, 9.77, 10.111], [13.584, 9.728, 13.032], [5.664, 0.699, 9.154], [1.596, 6.937, 1.631], [7.489, 9.899, 14.337], [1.369, 3.315, 3.148], [13.239, 9.29, 7.005], [3.855, 10.64, 0.803], [6.389, 10.785, 7.391], [5.037, 5.034, 3.376], [4.2, 9.09, 3.903], [4.586, 12.084, 11.369], [1.733, 6.078, 5.94], [1.38, 10.478, 10.027], [3.58, 14.094, 6.074], [8.267, 13.3, 12.168], [6.439, 4.913, 14.489], [10.729, 7.242, 10.607], [3.578, 7.377, 12.635], [2.196, 10.746, 6.273], [8.693, 3.385, 8.751], [0.971, 3.849, 13.589], [6.192, 8.614, 10.931]]}}, "run_times": ["melt and quench on a learned NEP in LAMMPS, and an anneal on PET-MAD-S 1.6, 6 runs (100 atoms): 895 to 1,823 s each on 4 vCPUs (AMD EPYC).", "r²SCAN+rVV10 relaxation in VASP, 5 runs (100 atoms): 539 to 1,268 s each on 16 vCPUs (AMD EPYC, Intel Xeon).", "r²SCAN response to a field in VASP, 2 runs (100 atoms): 1,639 to 1,883 s each on 16 vCPUs (Intel Xeon).", "r²SCAN+rVV10 force constants in VASP, 2 runs (100 atoms): 369 to 578 s each on 16 vCPUs (AMD EPYC, Intel Xeon).", "r²SCAN+rVV10 elastic constants in VASP, 5 runs (100 atoms): 666 to 1,557 s each on 16 vCPUs (AMD EPYC, Intel Xeon).", "HSE06 levels in VASP, 4 runs (100 atoms): 142 to 271 s each on 16 vCPUs (AMD EPYC, Intel Xeon).", "r²SCAN optical spectrum in VASP, 4 runs (100 atoms): 361 to 577 s each on 16 vCPUs (AMD EPYC, Intel Xeon).", "r²SCAN response to a field in VASP, with no result, 2 runs: 49 to 136 s each on 16 vCPUs (AMD EPYC, Intel Xeon)."]}